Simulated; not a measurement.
{"formula": "C11H13N2O5PZn", "space_group": "P2_1", "property": "refractive index and optical absorption", "method": {"name": "r²SCAN+rVV10 by independent particles, moved to HSE06's gap, without excitons, local fields, phonons or spin–orbit coupling", "program": "dft", "known_error": "In our tests on 54 crystals with direct gaps over 1.2 eV, it missed the refractive index measured below the gap by 3% on average, while Abbe numbers were about a quarter too high, and absorption near the edge was often only half the measured."}, "notes": ["Local fields would lower the index and the absorption most for light polarised perpendicular to its chains.", "Coordinates of k are in the reciprocal axes of the conventional cell.", "The remaining notes are on the crystal's structure and ground state.", "The gap in r²SCAN+rVV10 is typically 20 to 30% too narrow, by our tests."], "structure": {"cell": {"a": 9.142, "b": 5.114, "c": 13.678, "beta": 99.61}, "sites": [["N", "2a", 0.0461, 0, 0.396], ["N", "2a", 0.2171, 0.5588, 0.0679], ["H", "2a", 0.0249, 0.3552, 0.5931], ["H", "2a", 0.0321, 0.5714, 0.7578], ["H", "2a", 0.1128, 0.2406, 0.1226], ["H", "2a", 0.1447, 0.8862, 0.6014], ["H", "2a", 0.1734, 0.4991, -0.0033], ["H", "2a", 0.1846, 0.7053, 0.2635], ["H", "2a", 0.22, 0.7595, 0.0696], ["H", "2a", 0.32, 0.4749, 0.2476], ["H", "2a", 0.3252, 0.4949, 0.0853], ["H", "2a", 0.3424, 0.1543, 0.6993], ["H", "2a", 0.3835, 0.625, 0.4452], ["H", "2a", 0.4572, 0.524, 0.6217], ["H", "2a", 0.4613, 0.0004, 0.221], ["Zn", "2a", 0.3309, 0.0889, 0.9096], ["C", "2a", 0.0264, 0.0819, 0.886], ["C", "2a", 0.0458, 0.127, 0.3072], ["C", "2a", 0.1248, 0.4497, 0.1376], ["C", "2a", 0.1511, 0.11, 0.4674], ["C", "2a", 0.1512, 0.3213, 0.3193], ["C", "2a", 0.1943, 0.0477, 0.5674], ["C", "2a", 0.2, 0.4994, 0.2445], ["C", "2a", 0.2189, 0.3159, 0.4215], ["C", "2a", 0.3054, 0.1997, 0.6217], ["C", "2a", 0.3303, 0.4653, 0.478], ["C", "2a", 0.3716, 0.407, 0.5776], ["P", "2a", 0.504, 0.5927, 0.869], ["O", "2a", 0.032, 0.3074, 0.9201], ["O", "2a", 0.1353, 0.9476, 0.8666], ["O", "2a", 0.3575, 0.0345, 0.0543], ["O", "2a", 0.3646, 0.4557, 0.8892], ["O", "2a", 0.4813, 0.8889, 0.8571]], "relaxed_in": "r²SCAN+rVV10", "starting_structure": "a measured one from the Crystallography Open Database"}, "values": {"refractive_index_at_long_wavelengths": 1.73, "electronic_permittivity": 2.99, "refractive_index_at_589_nm": 1.77, "refractive_index_at_589_nm_by_polarisation": {"at 27° from a": 1.69, "along b": 1.74, "at 36° from c": 1.87}, "birefringence_at_long_wavelengths": 0.155, "birefringence_at_589_nm": 0.184, "abbe_number": 24, "onset_of_direct_absorption_at_1_per_μm_eV": 4.27, "onset_above_band_gap_eV": 0.03, "onset_of_direct_absorption_at_10_per_μm_eV": 4.27, "direct_absorption_at_589_nm_per_μm": 0, "efficiency_of_an_ideal_solar_cell_0.5_μm_thick_by_direct_absorption_percent": 0.0}, "ground_state": {"method": "r²SCAN+rVV10", "program": "dft", "energy_above_hull_meV_per_atom": 164, "magnetic_order": "none"}, "notes_on_the_results": {"notes": ["Every transition is moved up by 0.73 eV, which makes the least direct gap 4.27 eV, as in HSE06. The band gap in HSE06 is 4.24 eV, and without phonons nothing is absorbed between the two.", "The transition across r²SCAN+rVV10's least direct gap, at a point near k = (0.01, 0.43, 0.01), is allowed: its Kane energy 2|p|²/m is 1.02 eV, as a mean over polarisations. That is summed over the 2 transitions within about 0.03 eV of the lowest. Another strong transition lies only 0.11 eV higher, and isn't counted.", "Some polarisation reaches 1 per μm at 4.27 eV, and at 4.92 eV all of them do, a spread of 0.64 eV. The first polarisation lies along b and the last at 7° from c, 90° apart.", "Up to 11 eV, the mean ε₂, smoothed, has peaks of 1.5 at 4.4 eV, 3.8 at 5.5 eV, 2.1 at 6.1 eV and 1.7 at 7.9 eV.", "The onsets share the error of HSE06's gap. In our tests on crystals other than halides to which it gave 4 to 6 eV, HSE06 missed 14 measured band gaps by 0.4 eV on average, nearly always too narrow, and 28 edges of absorption by as much, either way."]}, "run_times": {"this_property": ["HSE06 single point with band energies (66 atoms, 8 k-points, bands at 8 k-points): 2.2 min on 16 vCPUs (AMD EPYC).", "r²SCAN+rVV10 single point with independent-particle optics, 2 runs (66 atoms, 24 k-points): 47 s (1 k-point for the optics, 98 empty bands) and 6.6 min (156 empty bands) on 16 vCPUs (AMD EPYC).", "Together these used 2.6 vCPU-hours."]}}